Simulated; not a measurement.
{"formula": "BaLa2Ga6", "space_group": "P6/mmm", "property": "Bader charges", "method": {"name": "r²SCAN, with Bader's analysis of the density", "program": "our DFT code", "known_error": "In our tests on over 100 crystals, our DFT code's and VASP's mean charges of an element differed by 0.01 e in the median, and by about 0.3 e at most, in perchlorates, where our DFT code's match a calculation with all the electrons."}, "notes": ["A Bader charge is not an oxidation state: in a salt it's usually smaller, and in an alloy it also counts how the atoms share the space.", "Our own script averages the atoms' charges, and gives any maximum of the density on a bond between two like atoms of a non-metal or metalloid to those atoms.", "Electrons between the atoms, as in an electride, count as an atom's unless the density has a maximum there."], "values": {"mean_charges_e": {"Ba": 1.2, "La": 1.48, "Ga": -0.69}, "mean_basin_volumes_Å3": {"Ba": 26.7, "La": 25.5, "Ga": 25.1}}, "structure": {"cell": {"a": 7.528, "c": 4.655}, "sites": [["Ba", "1a", 0, 0, 0], ["La", "2c", "1/3", "2/3", 0], ["Ga", "6k", 0.3378, 0, 0.5]], "relaxed_in": "r²SCAN", "starting_structure": "a calculated one from the Alexandria database"}, "ground_state": {"method": "r²SCAN", "program": "our DFT code", "energy_above_hull_meV_per_atom": 39, "magnetic_order": "none"}, "run_times": {"this_property": ["Our DFT code, r²SCAN single point with Bader charges (9 atoms, 539 k-points): 26 s on 4 vCPUs (AMD EPYC)."]}}